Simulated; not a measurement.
{"formula": "GeSi3O8", "space_group": "P3_221", "property": "a calculation that gave no result", "of": {"calculation": "a search for hops in a learned potential", "settings": {"ion": "O", "by": "vacancy"}}, "method": {"name": "a search for hops in a learned potential, for the crystal as relaxed in r²SCAN", "program": "UPET 0.3.1, and the DFT code"}, "notes": ["The remaining notes are on the crystal's structure and ground state.", "The gap in r²SCAN is typically 20 to 30% too narrow, by our tests."], "structure": {"cell": {"a": 9.877, "c": 5.465}, "sites": [["Ge", "3a", 0.2359, 0, "2/3"], ["Si", "3a", 0.7296, 0, "2/3"], ["Si", "6c", 0.232, 0.5026, 0.6811], ["O", "6c", 0.0582, 0.8527, 0.5585], ["O", "6c", 0.0658, 0.3701, 0.5717], ["O", "6c", 0.1408, 0.7072, 0.2306], ["O", "6c", 0.2095, 0.6407, 0.7957]], "relaxed_in": "r²SCAN", "starting_structure": "an ordered model of a disordered alloy, made by putting other elements into a structure from the Materials Project or the Crystallography Open Database and relaxing it with the learned potential PET-OMat"}, "ground_state": {"method": "r²SCAN", "program": "dft", "energy_above_hull_meV_per_atom": 22, "magnetic_order": "none"}, "notes_on_the_results": {"notes": ["No barrier is given for O by vacancies, since the search in the learned potential failed to reach the saddle of a hop that may decide the barrier, and a second search, in PET-OMat, gave no sound path either. So DFT had no sound path to calculate. The search ran in the learned potential PET-MAD, in a supercell of 72 atoms that repeats every 9.9 Å, with the crystal's lattice held. The vacancy and its saddles were then relaxed again in a cell of 216 atoms (14.7 Å), whose energies are given. The potential has no notion of charge. The vacancy is lowest at O1. It is 0.13 eV higher at O2, 1.33 eV higher at O4 and 1.35 eV higher at O3. Energies are counted from the vacancy's lowest form. The vacancy's lowest hops are one from O2 to O4, of 2.63 Å along ⟨2 −1 1⟩, with its saddle at 2.20 eV (4.59 in the smaller cell); one from O2 to O3, of 2.68 Å, at 2.67 eV (4.75 in the smaller cell); one from O1 to O1, of 2.66 Å, at 3.50 eV; one from O1 to O1, of 2.78 Å, at 3.66 eV (5.84 in the smaller cell); one from O4 to O3, of 2.64 Å, at 3.69 eV (6.37 in the smaller cell). Of 28 candidate hops, 19 were followed to a saddle, and 1 of those proved to be several hops in a row. As the potential relaxes them, without DFT, the hops that it followed to a saddle cross the crystal along c at 3.66 eV, which fails a check and may be far off. That figure doesn't count as a value. Halfway along, and roughly relaxed by the potential in the smaller cell, 2 hops whose saddles weren't reached lie at 0.59 eV and 2.24 eV. The search broke down there, so that is no result. Their bands had their highest images at 13.58 eV and 4.54 eV when given up, which is no result either. The search was then repeated with PET-OMat as the potential. As the potential relaxes them, without DFT, the hops that it followed to a saddle cross the crystal along c at 4.17 eV, which is at best an upper limit. That figure doesn't count as a value. Halfway along, and roughly relaxed by the potential in the smaller cell, 2 hops whose saddles weren't reached lie at 0.62 eV and 2.05 eV. The search broke down there, so that is no result. Their bands had their highest images at 15.77 eV and 4.49 eV when given up, which is no result either. Every barrier, place, length and energy here, but the perfect crystal's, comes from structures that the learned potential relaxed and DFT didn't. Fixed settings of the search for hops, unless a run says otherwise: BFGS relaxes the defect's forms to 0.015 eV/Å or for 150 steps, whichever comes first. A band starts with 5 to 9 images between its ends, and has springs of 1 eV/Å² and the improved tangent. FIRE moves it to 0.3 eV/Å or for 25 steps, and then, with its top image climbing and looser limits for the others, to 0.04 eV/Å or for 80 steps. A band that passes a resting place is split there. A top image that hasn't settled is then moved on its own, by BFGS. A hop is given up if its ends relax to other places, if over 0.12 eV/Å is left on its top image, or if an atom jumps over 2.2 Å between images. In a larger cell BFGS relaxes each form and saddle to 0.01 eV/Å or for 110 steps, with a saddle kept from moving along its band. Any band still running 120 minutes into the search is stopped, and so is any relaxation at 180 minutes. Within one search, any second potential only recalculates the energies, with no atom moved, and its figures aren't given here."]}, "run_times": {"this_calculation": ["The learned potential PET-MAD, relaxations and nudged elastic bands for a vacancy's hops (71 atoms, at least 19 paths, minima and saddles relaxed again with 215 atoms): 2.0 h on 16 vCPUs (AMD EPYC).", "The learned potential PET-OMat, relaxations and nudged elastic bands for a vacancy's hops (71 atoms, at least 17 paths, minima and saddles relaxed again with 215 atoms): 77 min on 16 vCPUs (AMD EPYC).", "Together these used 52 vCPU-hours."]}}